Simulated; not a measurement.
{"formula": "Ti3Ir", "space_group": "Pm-3n", "property": "sound speeds, the Debye temperature, and rough estimates of the thermal conductivity", "method": {"name": "Christoffel's equation for sound, starting from the crystal as relaxed in SCAN", "program": "VASP 6.6.1", "in_general": "The elastic constants, from strained cells in the ground state's own method, give the speeds and the Debye temperature. Cahill's model gives the conductivity of a glass, and Slack's formula a rough one for the crystal, with no scattering calculated and the anharmonicity guessed from Poisson's ratio. In our test on 51 measured crystals, with r²SCAN's elastic constants, Slack's was typically off by a factor of 2.6, either way. The ground state's own program gives the stresses. Our own scripts fit the elastic constants to them, and apply the published formulas."}, "caution": "Some of these results are doubtful; see the notes after them.", "values": {"longitudinal_sound_speed_of_a_polycrystal_in_km/s": null, "shear_sound_speed_of_a_polycrystal_in_km/s": null, "Debye_mean_of_the_sound_speeds_in_km/s": null, "highest_sound_speed_in_any_direction_in_km/s": null, "lowest_sound_speed_in_any_direction_in_km/s": null, "acoustic_impedance_of_a_polycrystal_in_MRayl": null, "Debye_temperature_from_the_elastic_constants_in_K": null, "least_lattice_thermal_conductivity_at_300_K_by_Cahill's_model_in_W/(m_K)": null, "lattice_thermal_conductivity_at_300_K_by_Slack's_formula_in_W/(m_K)": null}, "structure": {"cell": {"a": 4.978}, "sites": [["Ti", "6c", 0.25, 0, 0.5], ["Ir", "2a", 0, 0, 0]], "relaxed_in": "SCAN", "starting_structure": "a measured one from the Crystallography Open Database"}, "notes_on_the_results": {"notes": ["Sound, from the elastic constants by VASP's SCAN: not settled. A strained cell lies 0.8 meV per atom lower than it would if its stress were linear in the strain, so the stresses give no reliable elastic constants. That can happen where a strain lets an open shell's orbitals or spins settle into another state, or where the crystal is near an instability."], "on_the_method": {"caveats": ["Its ground state is ferrimagnetic by opposed spins, unequal in size or number, on sites that are all alike in the starting structure."]}}, "run_times": {"this_calculation": ["The learned potential PET-OMat, finite-difference Hessian to precondition DFT's relaxation, 5 runs (8 atoms): 8 to 10 s each on 4 vCPUs (AMD EPYC), summing to 45 s.", "VASP, SCAN relaxation in a fixed cell for the elastic constants, 5 runs (8 atoms, 14×14×14 k-mesh, spin-polarised): from 11 min (2 steps) to 3.3 h (5 steps) on 32 vCPUs, summing to 8.1 h.", "Together these used 259 vCPU-hours."]}}